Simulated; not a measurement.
{"material": "HfO2 with Ba on 6.25% of the cation sites and Nb on 12.5% of the cation sites, stress-free", "series": ["Fluorite oxides with 2 Ba on cation sites and 4 Nb on cation sites, in a cell of 32 formula units, stress-free: the host changes", "HfO2 with 2 X on cation sites and 4 Nb on cation sites, in a cell of 32 formula units, stress-free: the element X changes", "HfO2 with n Ba on cation sites and 2n Nb on cation sites, in a cell of 32 formula units, stress-free: the number n changes"], "method": "Plane-wave PAW DFT in our DFT code, with static nuclei, in a neutral periodic cell of 32 formula units, Hf26Nb4Ba2O64. Structures were searched with the learned potential PET-MAD, which also proposed the steps, and relaxed on r²SCAN+rVV10's forces at the k-point (¼, ¼, ¼). Values in r²SCAN, PBEsol and LDA are each relaxed again in that functional, on its own lattice, and HSE06's are single points on the r²SCAN+rVV10 structures. Energies, gaps and charges are taken on four k-points that include Γ, after a search for lower electronic states, which also tries spin in the main method, and in the others if the gap is narrow. A gap is between the last filled and the first empty level there, a defect's included. The smooth cutoff is centred at 570 eV, or 510 eV in HSE06. The cell's edges are free and its angles held. The polar phase's long axis is a, its polar and spacer layers alternate along b, and its polar axis is c. Space groups are those of the pure oxides. The starting state was tested for a plateau by relaxing its atoms further, towards 0.001 eV/Å, and then its cell if they moved, and any fall of over 0.5 meV per formula unit was kept. The reversed states and any minimum on a route weren't tested so. The cations are in one fixed quasi-random arrangement. Coordinations are Hoppe's effective ones, with their weighted bond lengths. The dopants' and vacancies' sites aren't searched again in the reversed state, so it can differ in energy. Uniform reversal is a climbing elastic band on which the rows of anions along c are held in step, as is the ions' net shift along a and b. The atoms are otherwise free. A barrier is its top over the starting state. That top wasn't tested for a second unstable direction, so a lower way may lie beside it. The polarisation is half the charge that a reversal moves along c, by Berry phases. Those phases, and the images' and the reversed state's energies, are at (¼, ¼, ¼). The steepest slope is the field along c at which the band's own path would run downhill throughout. Nothing is relaxed in a field, so it only estimates the intrinsic coercive field. Real films switch by nuclei and moving walls, at lower fields. The free path holds no atoms, and its barrier depends on the cell's size. It was searched with PET-MAD, on which its way between the saddles rests. The other methods have only the saddle that is highest in the main one.", "known_errors": ["The checks against measurements give mean differences, for r²SCAN+rVV10 unless another method is named. Our marks were set beforehand. A value's is in brackets, and changes between compositions or stresses have to be within 50% of their size, with 80% going the right way.", "The polarisation by the tetragonal route, against spontaneous ones inferred from Y-doped HfO2 films: 12% off on 3 values (mark 20%). This met our marks.", "That polarisation, against √3 times the remanent one of (111) HfO2 films with Ce, Y or Zr: 2.1 times as large on 5 values (mark 20%); the changes are 46% off; 2 of 2 go the right way. This missed our marks. A remanent value counts only the part of a film that is polar and switches.", "The steepest slope of a uniform reversal's energy against its polarisation, on the route where it's least, against the coercive fields along c of (111) HfO2 films with Ce, Y or Zr: 7.7 times as large on 5 values (mark 50%). This missed our marks. Films switch by nuclei and moving walls.", "Barriers have no measured values. Other dopants weren't checked, nor the effects of vacancies or strain.", "VASP's r²SCAN+rVV10 differs by 4% on 22 barriers (of 74 meV per formula unit on average).", "In undoped crystals, on 24 barriers (of 106 meV per formula unit on average), the differences from the RPA are 5% for r²SCAN+rVV10, 7% for r²SCAN, 5% for PBEsol, 9% for LDA and 12% for HSE06.", "The free path is searched twice, the second time harder, and the lower sound one is kept. ", "Our DFT code warns that the Berry phases' mesh is coarse, but 2×2×4 k-points changed 15 polarisations by 0.3% at most.", "Another quasi-random arrangement of the dopants changed 48 uniform barriers by 11% on average, and 37 meV per formula unit at most."], "doubts": ["Some of these results are doubtful; see the notes after them."], "starting_state": {"r²SCAN+rVV10": {"a_b_c_A": [5.271, 5.061, 5.07], "volume_per_cation_site_A3": 33.81, "by_element": {"Nb": {"coordination": 6.4, "bond_A": 2.04, "bader_charge_e": 2.87}, "Hf": {"coordination": 6.6, "bond_A": 2.132, "bader_charge_e": 2.73}, "Ba": {"coordination": 6.8, "bond_A": 2.506, "bader_charge_e": 1.53}, "O": {"coordination": 3.2, "bond_A": 2.119, "bader_charge_e": -1.33}}, "mean_anion_shifts_from_fluorite_A": {"tetragonal_along_a": 0.368, "polar_along_c": 0.301, "antipolar_along_c": 0.306}}, "gap_eV": {"r²SCAN+rVV10": 2.76, "HSE06": 3.8}}, "uniform_reversal": {"by the tetragonal structure": {"motion": "The threefold oxygens go back through their fluorite sites, and the same layers end polar.", "barrier_meV_per_formula_unit": {"r²SCAN+rVV10": 51.9, "r²SCAN": 43.7, "PBEsol": 45.9, "LDA": 49.7, "HSE06": 39.7}, "polarisation_uC_per_cm2": {"r²SCAN+rVV10": 53.8, "r²SCAN": 50.1, "PBEsol": 53.7, "LDA": 57.1}, "steepest_slope_as_a_field_there_and_back_MV_per_cm": {"r²SCAN+rVV10": [14.1, 13.8], "r²SCAN": [11.1, 12.8], "PBEsol": [12.2, 13.1], "LDA": [14.9, 14.7]}, "reversed_state's_energy_meV_per_formula_unit": {"r²SCAN+rVV10": -21.4, "r²SCAN": -23.7, "PBEsol": -20.5, "LDA": -18.1}, "r²SCAN+rVV10": {"band": "It began as a straight one by the undistorted tetragonal structure, since a band by way of the relaxed tetragonal minimum was higher.", "anions'_mean_travel_against_the_cations_A": 0.591, "effective_charge_of_an_anion_over_that_travel_e": -1.92, "images": {"charge_switched_uC_per_cm2": [0.0, 6.1, 12.0, 19.2, 27.5, 33.6, 47.8, 60.2, 70.8, 81.9, 91.8, 100.2, 107.5], "energy_meV_per_formula_unit": [0.0, 7.9, 25.3, 39.1, 48.8, 51.9, 42.5, 37.8, 40.5, 32.6, 7.6, -14.1, -21.4], "largest_force_left_eV_per_A": 0.05}}, "top": {"r²SCAN+rVV10": {"a_b_c_A": [5.275, 5.084, 5.107], "volume_per_cation_site_A3": 34.24, "by_element": {"Nb": {"coordination": 5.6, "bond_A": 2.004, "bader_charge_e": 2.86}, "Hf": {"coordination": 6.1, "bond_A": 2.118, "bader_charge_e": 2.73}, "Ba": {"coordination": 7.5, "bond_A": 2.526, "bader_charge_e": 1.54}, "O": {"coordination": 2.9, "bond_A": 2.105, "bader_charge_e": -1.34}}, "mean_anion_shifts_from_fluorite_A": {"tetragonal_along_a": 0.322, "polar_along_c": 0.111, "antipolar_along_c": 0.094}}, "gap_eV": {"r²SCAN+rVV10": 3.08, "HSE06": 4.15}}}, "with the layers changing roles": {"motion": "The spacer layers turn polar as the polar ones turn into spacers. Halfway is the Pbcn structure, or the tetragonal one where the antipolar shift vanishes.", "barrier_meV_per_formula_unit": {"r²SCAN+rVV10": 54.8, "PBEsol": 53.3, "HSE06": 16.1}, "HSE06_along_the_band": {"about": "The r²SCAN+rVV10 top is image 3, where the start is 0. HSE06 was run on each inner image whose r²SCAN+rVV10 energy over the start is positive and exceeds 80% of HSE06's at that top, and its highest counts as its top. Its own path wasn't relaxed.", "energy_by_image_meV_per_formula_unit": {"1": 6.2, "2": 16.1, "3": 5.9, "4": -9.6, "5": -22.1, "6": -20.9, "7": -21.3, "8": -22.5, "9": -21.1, "10": -12.7}}, "another_way": "In r²SCAN+rVV10 this band keeps an antipolar shift halfway, as the Pbcn structure does. A second band to the same state, begun by the tetragonal structure, has a barrier of 56.0 meV per formula unit.", "polarisation_uC_per_cm2": {"r²SCAN+rVV10": 49.7, "r²SCAN": 46.6, "PBEsol": 49.7, "LDA": 52.9}, "steepest_slope_as_a_field_there_and_back_MV_per_cm": {"r²SCAN+rVV10": [11.0, 10.1], "r²SCAN": [7.5, 10.5], "PBEsol": [10.9, 8.9], "LDA": [16.1, 17.4]}, "reversed_state's_energy_meV_per_formula_unit": {"r²SCAN+rVV10": -5.2, "r²SCAN": -11.2, "PBEsol": -5.9, "LDA": -0.2}, "antipolar_shift_near_halfway_A": {"r²SCAN+rVV10": 0.41, "r²SCAN": 0.41, "PBEsol": 0.39, "LDA": 0.37}, "r²SCAN+rVV10": {"anions'_mean_travel_against_the_cations_A": 0.543, "effective_charge_of_an_anion_over_that_travel_e": -1.93, "images": {"charge_switched_uC_per_cm2": [0.0, 11.8, 25.1, 38.6, 46.4, 50.9, 53.3, 59.8, 65.1, 71.9, 80.2, 89.7, 99.3], "energy_meV_per_formula_unit": [0.0, 17.9, 44.6, 54.9, 51.0, 46.0, 49.9, 45.1, 34.6, 22.8, 17.0, 4.5, -5.2], "largest_force_left_eV_per_A": 0.04}}, "top": {"r²SCAN+rVV10": {"a_b_c_A": [5.593, 5.016, 5.151], "volume_per_cation_site_A3": 36.13, "by_element": {"Nb": {"coordination": 5.5, "bond_A": 1.991, "bader_charge_e": 2.88}, "Hf": {"coordination": 5.8, "bond_A": 2.088, "bader_charge_e": 2.73}, "Ba": {"coordination": 6.7, "bond_A": 2.54, "bader_charge_e": 1.54}, "O": {"coordination": 2.7, "bond_A": 2.075, "bader_charge_e": -1.34}}, "mean_anion_shifts_from_fluorite_A": {"tetragonal_along_a": 0.53, "polar_along_c": 0.106, "antipolar_along_c": 0.365}}, "gap_eV": {"r²SCAN+rVV10": 3.12, "HSE06": 4.19}}}, "across the cation planes": {"motion": "The threefold oxygens go on through a plane of cations, by the Pbcm structure. That moves charge the opposite way to the other two routes.", "barrier_meV_per_formula_unit": {"r²SCAN+rVV10": 94.7, "r²SCAN": 102.2, "PBEsol": 93.8, "LDA": 92.8, "HSE06": 110.3}, "polarisation_uC_per_cm2": {"r²SCAN+rVV10": 64.1, "r²SCAN": 66.9, "PBEsol": 64.6, "LDA": 62.9}, "steepest_slope_as_a_field_there_and_back_MV_per_cm": {"r²SCAN+rVV10": [13.8, 14.8], "r²SCAN": [14.0, 17.0], "PBEsol": [14.5, 15.3], "LDA": [15.6, 16.4]}, "reversed_state's_energy_meV_per_formula_unit": {"r²SCAN+rVV10": 1.9, "r²SCAN": 1.9, "PBEsol": 2.3, "LDA": 2.5}, "r²SCAN+rVV10": {"anions'_mean_travel_against_the_cations_A": 0.655, "effective_charge_of_an_anion_over_that_travel_e": -2.07, "images": {"charge_switched_uC_per_cm2": [0.0, 7.4, 16.8, 29.2, 45.0, 65.0, 84.4, 99.5, 111.3, 122.0, 128.2], "energy_meV_per_formula_unit": [0.0, 8.8, 34.3, 89.8, 94.7, 81.6, 69.5, 43.8, 12.6, 1.9], "largest_force_left_eV_per_A": 0.04}}, "top": {"r²SCAN+rVV10": {"a_b_c_A": [5.299, 4.937, 5.129], "volume_per_cation_site_A3": 33.54, "by_element": {"Nb": {"coordination": 5.7, "bond_A": 2.004, "bader_charge_e": 2.84}, "Hf": {"coordination": 6.3, "bond_A": 2.12, "bader_charge_e": 2.71}, "Ba": {"coordination": 7.1, "bond_A": 2.575, "bader_charge_e": 1.54}, "O": {"coordination": 2.9, "bond_A": 2.096, "bader_charge_e": -1.33}}, "mean_anion_shifts_from_fluorite_A": {"tetragonal_along_a": 0.366, "polar_along_c": 0.645, "antipolar_along_c": 0.638}}, "gap_eV": {"r²SCAN+rVV10": 3.17, "HSE06": 4.23}}}}, "easiest_uniform_route": {"r²SCAN+rVV10": "by the tetragonal structure", "PBEsol": "by the tetragonal structure", "LDA": "by the tetragonal structure", "HSE06": "with the layers changing roles"}, "lowest_free_path_found": {"search": "PET-MAD relaxed 14 paths, towards 3 reversed states. The one that was kept, by its r²SCAN+rVV10 top, began as the route by the tetragonal structure, taken as a moving front. It has 5 high summits in PET-MAD, of which r²SCAN+rVV10 refined 2.", "barrier_meV_per_formula_unit": {"r²SCAN+rVV10": 22.7, "r²SCAN": 12.3, "PBEsol": 17.0, "LDA": 23.6, "HSE06": 4.0}, "r²SCAN+rVV10": {"barrier_eV_per_cell": 0.73, "barrier_over_the_lowest_uniform_one": 0.44, "rows_of_oxygen_at_the_top": {"under a fifth of the way": 0, "on their way": 8, "over four fifths of the way": 0}}, "top": {"r²SCAN+rVV10": {"a_b_c_A": [5.272, 5.103, 5.12], "volume_per_cation_site_A3": 34.43, "by_element": {"Nb": {"coordination": 5.3, "bond_A": 1.988, "bader_charge_e": 2.85}, "Hf": {"coordination": 6.2, "bond_A": 2.119, "bader_charge_e": 2.73}, "Ba": {"coordination": 7.7, "bond_A": 2.547, "bader_charge_e": 1.55}, "O": {"coordination": 3.0, "bond_A": 2.104, "bader_charge_e": -1.33}}, "mean_anion_shifts_from_fluorite_A": {"tetragonal_along_a": 0.331, "polar_along_c": 0.014, "antipolar_along_c": 0.007}}, "gap_eV": {"r²SCAN+rVV10": 3.29, "HSE06": 4.37}}}, "changes": {"from": "HfO2, stress-free", "the barrier to uniform reversal by the tetragonal structure, in meV per formula unit": {"r²SCAN+rVV10": -33.7, "r²SCAN": -40.9, "PBEsol": -33.9, "LDA": -29.2, "HSE06": -40.5, "methods_agree_on_the_sign": "yes"}, "the barrier to uniform reversal with the layers changing roles, in meV per formula unit": {"HSE06": -35.9, "methods_agree_on_the_sign": "yes"}, "the barrier to uniform reversal across the cation planes, in meV per formula unit": {"r²SCAN+rVV10": -73.0, "r²SCAN": -79.8, "PBEsol": -76.7, "LDA": -73.4, "HSE06": -89.8, "methods_agree_on_the_sign": "yes"}, "the barrier on the lowest free path found, in meV per formula unit": {"r²SCAN+rVV10": -38.2, "r²SCAN": -53.1, "PBEsol": -43.0, "LDA": -36.1, "methods_agree_on_the_sign": "yes", "note": "The two paths lead to different reversed states, by different routes, which the methods can rank differently."}, "the polarisation that reverses by the tetragonal structure, in μC/cm²": {"r²SCAN+rVV10": -0.1, "r²SCAN": -2.1, "PBEsol": -0.7, "LDA": 0.2, "methods_agree_on_the_sign": "too close to tell"}, "the polarisation that reverses across the cation planes, in μC/cm²": {"r²SCAN+rVV10": -4.1, "r²SCAN": -2.4, "PBEsol": -3.1, "LDA": -4.5, "methods_agree_on_the_sign": "yes"}}, "r²SCAN+rVV10_structure_at_the_top_by_the_tetragonal_structure": {"cell_A": [[10.549, 0.0, 0.0], [0.0, 10.169, 0.0], [0.0, 0.0, 10.214]], "fractional_positions": {"Nb": "0.0076 0.0014 0.0210; 0.5131 0.5155 0.5160; 0.4880 0.7444 0.7615; 0.7410 0.5068 0.2525", "Hf": "0.0045 0.0007 0.5070; 0.9961 0.2462 0.2651; 0.9859 0.2455 0.7692; 0.0065 0.5000 0.0123; 0.0006 0.4939 0.5134; 0.9886 0.7407 0.2575; 0.9943 0.7413 0.7625; 0.2497 0.0056 0.2658; 0.2395 0.9984 0.7612; 0.2631 0.2412 0.0124; 0.2442 0.2410 0.5225; 0.2342 0.4901 0.7699; 0.2608 0.7430 0.0146; 0.2401 0.7511 0.5162; 0.5112 0.0090 0.0099; 0.5037 0.0020 0.5105; 0.4838 0.2436 0.7538; 0.4926 0.4962 0.0016; 0.4956 0.7563 0.2649; 0.7425 0.9944 0.2639; 0.7417 0.0142 0.7600; 0.7495 0.2556 0.0078; 0.7614 0.2407 0.5049; 0.7411 0.5020 0.7592; 0.7530 0.7547 0.0093; 0.7646 0.7474 0.5111", "Ba": "0.2530 0.5063 0.2725; 0.5003 0.2599 0.2724", "O": "0.1488 0.1363 0.1391; 0.1021 0.1227 0.3860; 0.1357 0.1237 0.6422; 0.0911 0.1153 0.8907; 0.0750 0.3809 0.1493; 0.1365 0.3671 0.4255; 0.0718 0.3906 0.6696; 0.1500 0.3726 0.9090; 0.1221 0.6550 0.1252; 0.0864 0.6415 0.4042; 0.1521 0.6238 0.6417; 0.0973 0.6192 0.8812; 0.0804 0.9023 0.1589; 0.1549 0.8862 0.4041; 0.0863 0.8770 0.6496; 0.1701 0.8811 0.9075; 0.3848 0.0960 0.1289; 0.3445 0.1243 0.4017; 0.3927 0.0996 0.6419; 0.3496 0.1123 0.8828; 0.3575 0.3705 0.1169; 0.3994 0.3864 0.4714; 0.3092 0.3275 0.6892; 0.4082 0.3609 0.8942; 0.4170 0.6365 0.1198; 0.3779 0.6519 0.4172; 0.4096 0.6044 0.6544; 0.3458 0.6163 0.8819; 0.3264 0.8496 0.1651; 0.4049 0.8913 0.3898; 0.3324 0.8458 0.6649; 0.4247 0.8545 0.9028; 0.6614 0.1213 0.1283; 0.6282 0.1056 0.4032; 0.6413 0.1401 0.6435; 0.5972 0.1424 0.8889; 0.6123 0.4245 0.1397; 0.6659 0.3915 0.4108; 0.5760 0.3995 0.6597; 0.6558 0.3946 0.9008; 0.6651 0.6582 0.1585; 0.5996 0.6093 0.3748; 0.6474 0.6356 0.6326; 0.5936 0.6434 0.8851; 0.5868 0.8931 0.1531; 0.6514 0.8594 0.3956; 0.5750 0.8810 0.6618; 0.6720 0.8991 0.9069; 0.9072 0.1108 0.1354; 0.8611 0.1129 0.3854; 0.8924 0.1178 0.6395; 0.8459 0.1253 0.8889; 0.8285 0.3511 0.1674; 0.9033 0.3589 0.4048; 0.8293 0.3626 0.6525; 0.8990 0.3707 0.9028; 0.8894 0.5984 0.1448; 0.8456 0.6150 0.3842; 0.8965 0.6201 0.6369; 0.8454 0.6296 0.8845; 0.8431 0.8584 0.1518; 0.9036 0.8629 0.4014; 0.8318 0.8664 0.6567; 0.9259 0.8706 0.9107"}}, "notes_on_the_results": {"doubts": ["On the free path HSE06 has only a point at the r²SCAN+rVV10 top, and is much lower there. Its own top may lie elsewhere on that path and be higher.", "The free path's top lies at 0.13 eV a cell in PET-MAD and 0.72 in r²SCAN+rVV10, where an atom has moved 0.23 Å from the path. So the search is a poor guide here, and it wasn't tested that this saddle still joins the two states."]}, "run_times": ["tighter r²SCAN+rVV10 relaxations of the phases in our DFT code, 13 runs (96 atoms): 70 to 148 s each on 8 vCPUs (AMD EPYC 9755).", "one route's r²SCAN+rVV10 relaxations and elastic bands in our DFT code, with starts and steps from PET-MAD, 5 runs (96 atoms): 1,034 to 2,400 s each on 8 vCPUs (AMD EPYC 9755).", "a search for paths with PET-MAD, and its r²SCAN+rVV10 saddles in our DFT code, 2 runs (96 atoms): 1,521 to 2,762 s each on 16 vCPUs (AMD EPYC 9755).", "r²SCAN+rVV10 single points in our DFT code, with a search for lower electronic states and Bader charges (96 atoms): 2,208 s on 8 vCPUs (AMD EPYC 9755).", "the phases, bands and saddle relaxed again in r²SCAN, in our DFT code, with steps from PET-MAD (96 atoms): 5,773 s on 8 vCPUs (AMD EPYC 9755).", "tighter r²SCAN relaxations of the phases in our DFT code (96 atoms): 366 s on 8 vCPUs (AMD EPYC 9755).", "r²SCAN single points in our DFT code, with a search for lower electronic states (96 atoms): 959 s on 8 vCPUs (AMD EPYC 9755).", "the phases, bands and saddle relaxed again in PBEsol, in our DFT code, with steps from PET-MAD (96 atoms): 1,734 s on 8 vCPUs (AMD EPYC 9755).", "tighter PBEsol relaxations of the phases in our DFT code (96 atoms): 311 s on 8 vCPUs (AMD EPYC 9755).", "PBEsol single points in our DFT code, with a search for lower electronic states (96 atoms): 240 s on 8 vCPUs (AMD EPYC 9755).", "the phases, bands and saddle relaxed again in LDA, in our DFT code, with steps from PET-MAD (96 atoms): 2,155 s on 8 vCPUs (AMD EPYC 9755).", "tighter LDA relaxations of the phases in our DFT code (96 atoms): 322 s on 8 vCPUs (AMD EPYC 9755).", "LDA single points in our DFT code, with a search for lower electronic states (96 atoms): 236 s on 8 vCPUs (AMD EPYC 9755).", "HSE06 single points in our DFT code, with a search for lower electronic states, 2 runs (96 atoms): 81 to 107 s each on one H100.", "r²SCAN+rVV10 single points in our DFT code, with a search for lower electronic states and Berry phases (96 atoms): 2,624 s on 8 vCPUs (AMD EPYC 9755).", "r²SCAN single points in our DFT code, with a search for lower electronic states and Berry phases (96 atoms): 3,536 s on 8 vCPUs (AMD EPYC 9755).", "PBEsol single points in our DFT code, with a search for lower electronic states and Berry phases (96 atoms): 819 s on 8 vCPUs (AMD EPYC 9755).", "LDA single points in our DFT code, with a search for lower electronic states and Berry phases (96 atoms): 687 s on 8 vCPUs (AMD EPYC 9755).", "r²SCAN+rVV10 single points in our DFT code, with a search for lower electronic states, 3 runs (96 atoms): 218 to 311 s each on 8 vCPUs (AMD EPYC 9755)."]}